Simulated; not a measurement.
{"formula": "Cs3TbDy2Se6", "space_group": "C2/m", "property": "refractive index and optical absorption", "method": {"name": "r²SCAN+rVV10 by independent particles, moved to HSE06's gap, without excitons, local fields, phonons or spin–orbit coupling", "program": "our DFT code", "known_error": "We have no test with 4f electrons held in the core, and in our tests on 54 other crystals with direct gaps over 1.2 eV, it missed the refractive index measured below the gap by 3% on average."}, "notes": ["The 4f electrons of Tb and Dy are held in the core, so every transition from or to them is missing, and the real crystal can absorb light below these onsets.", "The onsets share the error of HSE06's gap. In our tests on six semiconductors with 4f electrons in the core, HSE06's gap was narrower than the measured one, mostly an edge of absorption, by 0.35 eV on average and by up to 0.6.", "Coordinates of k are in the reciprocal axes of the conventional cell.", "The remaining notes are on the crystal's structure and ground state.", "Tb and Dy are calculated as trivalent, with their 4f electrons held in the core, so those moments and levels are left out. Their PAW files are pslibrary's, regenerated with an added f projector that was set by agreement with VASP.", "The gap in r²SCAN+rVV10 is usually too narrow, but the 4f levels that are left out, above all Pr's and Tb's, can really lie inside a wide gap, and make the real one narrower still."], "values": {"refractive_index_at_long_wavelengths": 2.29, "electronic_permittivity": 5.23, "refractive_index_at_589_nm": 2.43, "refractive_index_at_589_nm_by_polarisation": {"perpendicular to the ab plane": 2.36, "along b": 2.46, "along a": 2.46}, "birefringence_at_long_wavelengths": 0.071, "birefringence_at_589_nm": 0.1, "abbe_number": 11, "onset_of_direct_absorption_at_1_per_μm_eV": 3.3, "onset_above_band_gap_eV": 0.74, "onset_of_direct_absorption_at_10_per_μm_eV": 3.39, "direct_absorption_at_589_nm_per_μm": 0, "efficiency_of_an_ideal_solar_cell_0.5_μm_thick_by_direct_absorption_percent": 1.7}, "structure": {"cell": {"a": 7.288, "b": 12.625, "c": 8.662, "beta": 106.29}, "sites": [["Cs", "2a", 0, 0, 0], ["Cs", "4g", 0, 0.3337, 0], ["Tb", "2d", 0, 0.5, 0.5], ["Dy", "4h", 0, 0.1667, 0.5], ["Se", "4i", 0.2277, 0, 0.6867], ["Se", "8j", 0.2296, 0.3327, 0.6869]], "relaxed_in": "r²SCAN+rVV10", "starting_structure": "a calculated one from the Alexandria database"}, "ground_state": {"method": "r²SCAN+rVV10", "program": "our DFT code", "energy_above_hull_meV_per_atom": 3, "magnetic_order_without_4f_moments": "none"}, "notes_on_the_results": {"notes": ["Every transition is moved up by 0.52 eV, which makes the least direct gap 3.03 eV, as in HSE06. The band gap in HSE06 is 2.56 eV, and without phonons nothing is absorbed between the two.", "The transition across r²SCAN+rVV10's least direct gap, at a point near k = (0.51, 0.3, −0.45), is forbidden or nearly so: its Kane energy 2|p|²/m is under 0.01 eV. The first transition at that point whose mean Kane energy is 1 eV or more lies 0.37 eV higher.", "The polarisations' onsets lie close together: their spread, from where one reaches 1 per μm to where all do, is 0.01 eV.", "Up to 10 eV, the mean ε₂, smoothed by 0.1 eV, has peaks of 7.1 at 4.1 eV and 8.7 at 7.1 eV.", "Sunlight (AM1.5G) offers 5.5 mA/cm² above the band gap of 2.56 eV, of which a film 500 nm thick on a mirror, with no reflection at its front, absorbs 0.8 by direct transitions. With only the radiative loss of a perfect absorber with that gap, a film's efficiency would be 1.7%. With so indirect a gap a real film also absorbs with a phonon's help, as silicon does, and could be far more efficient."]}, "run_times": {"this_property": ["Our DFT code, HSE06 single point with band energies (12 atoms, 30 k-points, bands at 5 k-points): 4.8 min on 16 vCPUs (Intel Xeon).", "Our DFT code, r²SCAN+rVV10 single point with independent-particle optics (12 atoms, 48 k-points, 160 bands, k·p interpolation between the k-points): 2.0 min on 4 vCPUs (Intel Xeon).", "Our DFT code, r²SCAN+rVV10 single point with independent-particle optics (12 atoms, 48 k-points, 1 k-point for the optics, 43 empty bands): 47 s on 4 vCPUs (Intel Xeon).", "Together these used 89 vCPU-minutes."]}}